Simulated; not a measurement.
{"formula": "Cu2HgSiSe4", "space_group": "I-42m", "property": "surface energy and band edges", "of": {"face": "(1 0 1)", "terminations": ["half a plane of Hg, with Se at 0.74 Å beneath it as cut", "half a plane of Hg, with Se at 0.74 Å beneath it as cut"]}, "method": {"name": "r²SCAN on a slab, with HSE06 for the band edges that are marked so", "program": "dft", "known_error": "In our tests on ten faces, ionisation energies were on average 0.4 eV off in HSE06 and 0.8 in r²SCAN, and up to 1.1 and 1.7 too low (MgO), and seven faces' affinities 0.3 and 0.4 eV off on average, and up to 0.9 and 1.2; the surface energy is untested."}, "notes": ["The cut leaves half of one plane on each side, and a face that ends in a whole plane can have very different values.", "The cut breaks 5.6 Cu–Se (2.41 Å) and 5.6 Hg–Se (2.69 Å) bonds per nm², for the two new faces together.", "The slab's two sides end in the same planes, but their atoms may lie differently, so its energy and stress are their means, and any pair of numbers has one for each.", "The slab is bare and stoichiometric. A learned potential (PET-OMat) chose its cut and starting positions, from which r²SCAN relaxed it, with its middle held. A reconstruction may have been missed.", "The values leave out spin–orbit coupling.", "The remaining notes are on the crystal's structure and ground state.", "r²SCAN puts Cu's and Ag's filled d levels too high, so such a compound's gap is typically 0.6 to 1.1 eV too narrow, and can close."], "caution": "Some of these results are doubtful; see the notes after them.", "structure": {"cell": {"a": 5.754, "c": 10.88}, "sites": [["Cu", "4d", 0, 0.5, 0.25], ["Hg", "2a", 0, 0, 0], ["Si", "2b", 0, 0, 0.5], ["Se", "8i", 0.2211, 0.2211, 0.3674]], "relaxed_in": "r²SCAN", "starting_structure": "a calculated one from the Alexandria database", "slab": {"atoms": 64, "thickness_A": 20.3, "surface_cell": {"a": 6.79, "b": 10.6, "gamma": 100.4}}}, "values": {"mean_surface_energy_J_per_m2": 0.37, "ionisation_energy_eV": [4.81, 4.82], "electron_affinity_eV": [4.58, 4.6], "ionisation_energy_hse06_eV": [5.31, 5.32], "electron_affinity_hse06_eV": [4.38, 4.39], "mean_tensile_surface_stress_averaged_over_directions_N_per_m": -0.2, "outer_atoms_move_out_from_slab_middle_A": [{"Hg": -1.07}, {"Hg": -1.04}]}, "ground_state": {"method": "r²SCAN", "program": "dft", "energy_above_hull_meV_per_atom": 0, "magnetic_order": "none"}, "notes_on_the_results": {"notes": ["Relaxing moves Hg atoms by up to 1.2 Å, so the values are of a face that has rearranged, and may no longer end as it was cut.", "Another cut of this face gives 0.41 J/m².", "Another cut of this face, which the learned potential puts about as low or lower, wasn't calculated to the end or failed a check."]}, "run_times": {"this_property": ["The learned potential PET-OMat, first guess at the structure, which DFT may not use (8 atoms): 9 s on 4 vCPUs (AMD EPYC).", "The learned potential PET-OMat, screening and relaxations of candidate slabs, 3 runs (at most 128 atoms): from 52 s (1 face) to 6.5 min (13 faces) on 16 vCPUs (AMD EPYC), summing to 8.3 min.", "r²SCAN relaxation in a fixed cell, 8 runs (cell with vacuum): from 25 s (32 atoms, 16 k-points, 2 steps) to 2.4 min (64 atoms, 12 k-points, 6 steps) on 16 vCPUs (AMD EPYC), summing to 10 min.", "r²SCAN single point, 10 runs: from 21 s (8 atoms, 175 k-points) to 2.9 min (8 atoms, 1,120 k-points) on 4 vCPUs (AMD EPYC), summing to 11 min.", "r²SCAN single point, 20 runs: from 21 s (32 atoms, 25 k-points, cell with vacuum) to 5.0 min (96 atoms, 28 k-points, cell with vacuum) on 16 vCPUs (AMD EPYC), summing to 30 min.", "r²SCAN single point with band energies, 4 runs (cell with vacuum): from 42 s (32 atoms, 25 k-points, bands at 28 k-points) to 3.0 min (64 atoms, 15 k-points, bands at 17 k-points) on 16 vCPUs (AMD EPYC), summing to 7.9 min.", "r²SCAN single point with band energies, 2 runs (8 atoms, bands at 1 k-point): 6 s (75 k-points) and 9 s (5×5×5 k-mesh) on 4 vCPUs (AMD EPYC).", "HSE06 single point with band energies, 2 runs (8 atoms, 75 k-points): 19 s (bands at 1 k-point) and 25 s (bands at 3 k-points) on 16 vCPUs (AMD EPYC).", "HSE06 single point, 5 runs: from 14 s (8 atoms, 75 k-points) to 4.5 min (48 atoms, 6 k-points, cell with vacuum) on 16 vCPUs (AMD EPYC), summing to 10 min.", "Together these used 19 vCPU-hours.", "These runs were for 6 cuts of its faces together."]}}